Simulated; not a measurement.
{"formula": "PrRh2P2", "space_group": "P4/nmm", "property": "Bader charges", "method": {"name": "r²SCAN, with Bader's analysis of the density", "program": "our DFT code", "known_error": "In our tests on ten compounds of lanthanides with 4f in the core, our DFT code's charge on the lanthanide was 0.03 to 0.08 e higher than VASP's, and no other element's differed by more."}, "notes": ["Sites are numbered by element in the order of the structure's list, and are given only where an element's atoms differ by 0.05 e or more.", "A Bader charge is not an oxidation state: in a salt it's usually smaller, and in an alloy it also counts how the atoms share the space.", "Our own script averages the atoms' charges, and gives any maximum of the density on a bond between two like atoms of a non-metal or metalloid to those atoms.", "Electrons between the atoms, as in an electride, count as an atom's unless the density has a maximum there.", "The remaining notes are on the crystal's structure and ground state.", "Pr is calculated as trivalent, with its 4f electrons held in the core, so their moment and levels are left out. Its PAW file is pslibrary's, regenerated with an added f projector that was set by agreement with VASP."], "caution": "The crystal's structure or ground state is in some doubt; see the notes after the results.", "values": {"mean_charges_e": {"Pr": 1.63, "Rh": -0.38, "P": -0.43}, "charges_of_unlike_sites_e": {"Rh1": -0.3, "Rh2": -0.47, "P1": -0.32, "P2": -0.54}, "mean_basin_volumes_Å3": {"Pr": 18.4, "Rh": 16.8, "P": 15.7}}, "structure": {"origin_choice": 2, "cell": {"a": 4.173, "c": 9.573}, "sites": [["Pr", "2c", 0.25, 0.25, 0.258], ["Rh", "2a", 0.75, 0.25, 0], ["Rh", "2c", 0.25, 0.25, 0.6102], ["P", "2b", 0.75, 0.25, 0.5], ["P", "2c", 0.25, 0.25, 0.8626]], "relaxed_in": "r²SCAN", "starting_structure": "a calculated one from the Materials Project"}, "ground_state": {"method": "r²SCAN", "program": "our DFT code", "energy_above_hull_meV_per_atom": 8, "magnetic_order_without_4f_moments": "none"}, "notes_on_the_results": {"notes": ["The remaining notes are on the crystal's structure and ground state.", "Learned potentials relaxed some other structures of this formula and put them higher, and DFT didn't calculate them, so one may still be lower."]}, "run_times": {"this_property": ["Our DFT code, r²SCAN single point with Bader charges (10 atoms, 576 k-points): 31 s on 4 vCPUs (AMD EPYC)."]}}